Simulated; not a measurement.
{"formula": "MgCdO2", "space_group": "R-3m", "property": "effective masses", "method": {"name": "r²SCAN without spin–orbit coupling or phonons, as the bare bands' conductivity masses, averaged over each edge's carriers at 300 K", "program": "The DFT code and BoltzTraP2 26.3.1", "known_error": "In our tests against HSE06 with spin–orbit coupling, r²SCAN's mean masses were 8% off for the electrons of 12 semiconductors and 13% off for the holes of nine, which were mostly too light."}, "notes": ["A carrier's mass is the harmonic mean over directions.", "The distance to the next band is the least at one k-point, among the states within 0.1 eV of the edge.", "Coordinates of k are in the reciprocal axes of the conventional cell.", "The remaining notes are on the crystal's structure and ground state.", "The gap of an oxide of Zn, Cd, In or tetravalent Sn in r²SCAN is often half the real one."], "values": {"electron_mass_mₑ": 0.26, "electron_masses_by_direction_mₑ": {"in the ab plane": 0.27, "along c": 0.24}, "electron_density_of_states_mass_mₑ": 0.26, "effective_density_of_conduction_states_at_300_K_per_cm3": 3.3e+18, "conduction_bottom_at": "Γ", "distance_to_the_next_conduction_band_eV": 4.69, "hole_mass_mₑ": 1.3, "hole_masses_by_direction_mₑ": {"in the ab plane": 2.1, "along c": 0.78}, "hole_density_of_states_mass_mₑ": 11, "effective_density_of_valence_states_at_300_K_per_cm3": 8.7e+20, "valence_top_at": "near k = (0.19, 0.19, 0)", "distance_to_the_next_valence_band_eV": 0.0}, "structure": {"cell": {"a": 3.139, "c": 15.717}, "sites": [["Mg", "3a", 0, 0, 0], ["Cd", "3b", 0, 0, 0.5], ["O", "6c", 0, 0, 0.2604]], "relaxed_in": "r²SCAN", "starting_structure": "a calculated one from the Open Quantum Materials Database"}, "ground_state": {"method": "r²SCAN", "program": "dft", "energy_above_hull_meV_per_atom": 59, "magnetic_order": "none"}, "run_times": {"this_property": ["r²SCAN single point with band energies, 6 runs (4 atoms, 256 k-points): from 4 s (bands at 1 k-point) to 8 s (bands at 320 k-points) on 4 vCPUs (AMD EPYC), summing to 34 s.", "BoltzTraP2, band interpolation and Boltzmann transport (4 atoms, 3 bands, 657 irreducible k-points): 17 s on 4 vCPUs (AMD EPYC).", "Together these used 3.4 vCPU-minutes."]}}